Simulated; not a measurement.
{"material": "amorphous Al₀.₇Mg₀.₃O₁.₃₅ on GaSb", "family": "amorphous insulators on silicon, germanium and other cubic channels", "design": {"channel": "GaSb", "host": "Al", "guest": "Mg", "share": 0.3, "nitrogen": 0}, "what": "one periodic stack of amorphous Al₀.₇Mg₀.₃O₁.₃₅ and GaSb(001), with two interfaces", "formula": "Al56Ga48Mg24O120Sb40", "method": "A stack is periodic, with two abrupt interfaces on GaSb(001), and has no native oxide, interlayer, hydrogen or fixed charge. Both of the channel's faces end in Ga. The insulator has just enough extra anions to take the electrons of the faces' cut bonds. The insulator was melted and quenched between the faces by the learned potential PET-MAD, with every mass set to 25 u, under restraints that keep the channel whole, its back bonds free of anions, the anions apart and the film unpolarised. Then r²SCAN relaxed it for up to about eight steps at one k-point, with the channel's inner planes held, and lined up the two sides by the potentials at their atoms. The insulator's edges are medians over 6 cells of the glass alone, which PET-MAD quenched and r²SCAN relaxed. They are from PBE0 with 1/ε∞ of exact exchange, in one snapshot of PET-MAD's zero-point and 300 K vibrations. The channel's edges are HSE06's at r²SCAN's lattice, with the valence edge raised as spin–orbit coupling raises r²SCAN's. The code is our DFT code, but for the channel's lattice and spin–orbit shift and the glass's ε∞, which are VASP's.", "check_against_measurements": {"summary": "This method failed its check, against internal photoemission from one group on 12 channels and photoemission from seven groups on silicon. Between channels, a change in the insulator's conduction edge over the channel's valence edge was 0.68 eV off (root mean square), where 0.5 was allowed and predicting no change gives 0.70. A change of insulator was 0.69 eV off for electrons, against 0.64, and 0.87 for holes, against 0.92. Without silica, both were about twice as far off as predicting no change. Against internal photoemission, the conduction edges of insulators other than silica lay 0.5 eV too low on silicon, on average, and 0.5 eV too high on germanium. Barriers for holes were 0.7 eV too high on average, and Al₂O₃'s and HfO₂'s on silicon 0.9 to 2.3 eV too high. Nine of the alloy channels weren't compared, SiGe among them. The channel's gap, which the barrier for electrons subtracts, is unchecked, as are the density, the permittivity and the bonds.", "properties": {}}, "caveats": ["The potential feels no long-range field, and it sets where the ions near the interface end up, and so the interface's dipole. Melting eight pairs again in r²SCAN moved their mean barriers by up to 0.7 eV, and the standard errors leave that out.", "A stack has a gap if r²SCAN gives it over 0.3 eV at its one k-point. The others are averaged in, and the mean is unsound if they are the majority.", "By our own rule, a cell is partly crystallised if its cations' strongest Bragg peak is over half a perfect crystal's. Glassy ones have 0.15 to 0.4 of it, and some lie between.", "The hybrid's gaps of these glasses can miss those of real films by about 2 eV either way. Silica's is 9.9 eV against a measured 8.9 (Afanas'ev and Stesmans, 2000)."], "against_photoemission": "This very pair wasn't compared. In the check's Al₂O₃ on GaSb, the insulator's conduction edge over the channel's valence edge is within 0.1 eV of one group's measured value, and the barrier for holes is 1.14 eV above what follows from that group's gap of the insulator. This design may miss by another amount.", "this_stack": {"electron_barrier_ev": 1.715, "hole_barrier_ev": 4.726, "r2scan_gap_at_one_k_point_ev": 1.059}, "mean_of_all_stacks": {"electron_barrier_ev": 2.167, "hole_barrier_ev": 4.273, "percent_with_a_gap": 100.0}, "partly_crystallised": false, "strongest_bragg_peak_of_the_cations": 0.17, "mean_atom_of_the_channel_faces": {"bonds_to_insulator_anions": 2.062, "bonds_to_insulator_cations": 0.438, "bonds_along_the_face": 0.0, "share_with_under_four_bonds": 0.0}, "largest_force_left_ev_angstrom": 0.061, "quench_ps": 14.1, "structure_from_learned_potential": {"lattice_angstrom": [[12.272, 0.0, 0.0], [0.0, 12.272, 0.0], [0.0, 0.0, 32.381]], "sites_fractional": [["Ga", 0.9516, 0.9706, 0.475], ["Ga", 0.2939, 0.2892, 0.4733], ["Ga", 0.97, 0.4915, 0.4626], ["Ga", 0.2471, 0.7324, 0.4784], ["Ga", 0.4805, 0.037, 0.4796], ["Ga", 0.7785, 0.2671, 0.4599], ["Ga", 0.4866, 0.4877, 0.4774], ["Ga", 0.7402, 0.7819, 0.4642], ["Sb", 0.1334, 0.3855, 0.4281], ["Sb", 0.3695, 0.1379, 0.423], ["Sb", 0.1235, 0.8747, 0.4343], ["Sb", 0.3793, 0.6257, 0.4273], ["Sb", 0.6244, 0.3835, 0.4266], ["Sb", 0.8835, 0.1179, 0.4206], ["Sb", 0.6, 0.8997, 0.4273], ["Sb", 0.8664, 0.6409, 0.4201], ["Ga", 0.0117, 0.2555, 0.379], ["Ga", 0.2433, 0.9978, 0.381], ["Ga", 0.0085, 0.7567, 0.3792], ["Ga", 0.2534, 0.5058, 0.3787], ["Ga", 0.5044, 0.2547, 0.3782], ["Ga", 0.7445, 0.9982, 0.3781], ["Ga", 0.5006, 0.7519, 0.3797], ["Ga", 0.7493, 0.5027, 0.3774], ["Sb", 0.125, 0.125, 0.3316], ["Sb", 0.375, 0.375, 0.3316], ["Sb", 0.125, 0.625, 0.3316], ["Sb", 0.375, 0.875, 0.3316], ["Sb", 0.625, 0.125, 0.3316], ["Sb", 0.875, 0.375, 0.3316], ["Sb", 0.625, 0.625, 0.3316], ["Sb", 0.875, 0.875, 0.3316], ["Ga", 0.0, 0.0, 0.2842], ["Ga", 0.25, 0.25, 0.2842], ["Ga", 0.0, 0.5, 0.2842], ["Ga", 0.25, 0.75, 0.2842], ["Ga", 0.5, 0.0, 0.2842], ["Ga", 0.75, 0.25, 0.2842], ["Ga", 0.5, 0.5, 0.2842], ["Ga", 0.75, 0.75, 0.2842], ["Sb", 0.125, 0.375, 0.2369], ["Sb", 0.375, 0.125, 0.2369], ["Sb", 0.125, 0.875, 0.2369], ["Sb", 0.375, 0.625, 0.2369], ["Sb", 0.625, 0.375, 0.2369], ["Sb", 0.875, 0.125, 0.2369], ["Sb", 0.625, 0.875, 0.2369], ["Sb", 0.875, 0.625, 0.2369], ["Ga", 0.0, 0.25, 0.1895], ["Ga", 0.25, 0.0, 0.1895], ["Ga", 0.0, 0.75, 0.1895], ["Ga", 0.25, 0.5, 0.1895], ["Ga", 0.5, 0.25, 0.1895], ["Ga", 0.75, 0.0, 0.1895], ["Ga", 0.5, 0.75, 0.1895], ["Ga", 0.75, 0.5, 0.1895], ["Sb", 0.125, 0.125, 0.1421], ["Sb", 0.375, 0.375, 0.1421], ["Sb", 0.125, 0.625, 0.1421], ["Sb", 0.375, 0.875, 0.1421], ["Sb", 0.625, 0.125, 0.1421], ["Sb", 0.875, 0.375, 0.1421], ["Sb", 0.625, 0.625, 0.1421], ["Sb", 0.875, 0.875, 0.1421], ["Ga", 0.0044, 0.9977, 0.0955], ["Ga", 0.2428, 0.2578, 0.0931], ["Ga", 0.006, 0.4986, 0.0923], ["Ga", 0.2536, 0.7401, 0.0908], ["Ga", 0.504, 0.9999, 0.0951], ["Ga", 0.7504, 0.25, 0.0956], ["Ga", 0.4932, 0.5122, 0.0915], ["Ga", 0.7461, 0.75, 0.0923], ["Sb", 0.1294, 0.3844, 0.0401], ["Sb", 0.3889, 0.1409, 0.0518], ["Sb", 0.1254, 0.8725, 0.0456], ["Sb", 0.3725, 0.6263, 0.0349], ["Sb", 0.645, 0.3975, 0.0507], ["Sb", 0.8854, 0.1309, 0.0515], ["Sb", 0.6247, 0.8805, 0.0446], ["Sb", 0.8742, 0.6218, 0.0431], ["Ga", 0.978, 0.2704, 0.9971], ["Ga", 0.2812, 0.9929, 0.0105], ["Ga", 0.9628, 0.7792, 0.9991], ["Ga", 0.2917, 0.4473, 0.979], ["Ga", 0.5145, 0.2829, 0.0073], ["Ga", 0.7744, 0.9988, 0.0044], ["Ga", 0.4722, 0.7981, 0.9927], ["Ga", 0.7835, 0.4776, 0.9894], ["Al", 0.7171, 0.1771, 0.679], ["Al", 0.456, 0.2904, 0.9291], ["O", 0.1571, 0.7477, 0.773], ["Al", 0.4965, 0.2635, 0.5391], ["Al", 0.4163, 0.0904, 0.6096], ["Al", 0.2193, 0.1857, 0.9388], ["Al", 0.6058, 0.7058, 0.5463], ["Mg", 0.4177, 0.0295, 0.9341], ["O", 0.3266, 0.739, 0.8346], ["O", 0.5523, 0.6854, 0.7942], ["O", 0.479, 0.8792, 0.7759], ["O", 0.715, 0.7991, 0.5688], ["O", 0.8608, 0.6707, 0.7954], ["O", 0.1565, 0.1277, 0.8935], ["O", 0.4504, 0.0767, 0.8202], ["O", 0.8938, 0.1435, 0.6032], ["O", 0.6195, 0.2655, 0.8036], ["O", 0.3639, 0.4557, 0.7304], ["O", 0.861, 0.8877, 0.9794], ["Al", 0.7259, 0.309, 0.7691], ["O", 0.1403, 0.4421, 0.5534], ["Mg", 0.3822, 0.5011, 0.8789], ["O", 0.4899, 0.623, 0.873], ["O", 0.1266, 0.0937, 0.5826], ["Al", 0.2867, 0.8575, 0.8615], ["O", 0.2014, 0.3227, 0.9537], ["O", 0.8104, 0.0708, 0.8055], ["O", 0.5245, 0.0013, 0.6052], ["Mg", 0.1926, 0.6437, 0.8211], ["O", 0.276, 0.4986, 0.9228], ["O", 0.0951, 0.3034, 0.7889], ["Al", 0.8797, 0.8722, 0.9251], ["Mg", 0.7384, 0.2484, 0.9543], ["O", 0.6202, 0.2472, 0.569], ["O", 0.1294, 0.864, 0.6012], ["O", 0.6938, 0.7219, 0.7347], ["Al", 0.3131, 0.0482, 0.8015], ["O", 0.8069, 0.0678, 0.6787], ["O", 0.2984, 0.7803, 0.5297], ["O", 0.3859, 0.2867, 0.7821], ["O", 0.5123, 0.5707, 0.5237], ["O", 0.3782, 0.6894, 0.7481], ["Mg", 0.2071, 0.4801, 0.6084], ["O", 0.9502, 0.7127, 0.6291], ["Al", 0.4498, 0.4451, 0.6878], ["Al", 0.5056, 0.9803, 0.859], ["O", 0.1279, 0.6608, 0.5743], ["O", 0.8442, 0.3786, 0.5785], ["Mg", 0.6316, 0.8235, 0.781], ["Al", 0.4789, 0.9832, 0.7374], ["O", 0.1857, 0.5758, 0.7214], ["O", 0.6724, 0.4829, 0.6296], ["O", 0.8897, 0.5792, 0.8776], ["Al", 0.8658, 0.2772, 0.6167], ["O", 0.804, 0.6099, 0.5772], ["O", 0.8556, 0.2869, 0.7934], ["O", 0.6983, 0.6817, 0.5033], ["O", 0.2805, 0.496, 0.818], ["Al", 0.8797, 0.6549, 0.6697], ["O", 0.726, 0.2085, 0.7307], ["Mg", 0.1416, 0.9869, 0.9224], ["Al", 0.628, 0.9126, 0.5837], ["Mg", 0.6083, 0.3368, 0.6176], ["Mg", 0.7807, 0.5818, 0.7571], ["Al", 0.2317, 0.4462, 0.6974], ["Mg", 0.4019, 0.815, 0.6607], ["Al", 0.4577, 0.5374, 0.5727], ["Al", 0.1334, 0.8826, 0.7879], ["Al", 0.8025, 0.4984, 0.6075], ["O", 0.8665, 0.9005, 0.605], ["O", 0.4697, 0.3662, 0.8844], ["O", 0.019, 0.9035, 0.8203], ["Mg", 0.2299, 0.2477, 0.7639], ["O", 0.3564, 0.7948, 0.6039], ["Al", 0.7505, 0.5668, 0.8908], ["Al", 0.1262, 0.2056, 0.8484], ["O", 0.5242, 0.7765, 0.9418], ["Mg", 0.9546, 0.1443, 0.6677], ["O", 0.5604, 0.1479, 0.5068], ["O", 0.9482, 0.0122, 0.5316], ["O", 0.6945, 0.7014, 0.8833], ["Al", 0.6806, 0.141, 0.5398], ["O", 0.6808, 0.5031, 0.8487], ["Al", 0.6849, 0.806, 0.6863], ["Al", 0.1463, 0.3011, 0.5558], ["O", 0.2655, 0.8207, 0.697], ["O", 0.0225, 0.1918, 0.9541], ["O", 0.2213, 0.23, 0.5178], ["O", 0.7324, 0.513, 0.939], ["O", 0.9884, 0.9593, 0.9084], ["Mg", 0.5336, 0.6631, 0.7294], ["O", 0.5797, 0.251, 0.9545], ["O", 0.0605, 0.6936, 0.8628], ["Mg", 0.7588, 0.0482, 0.7449], ["O", 0.2073, 0.0443, 0.6654], ["Al", 0.8813, 0.9465, 0.8076], ["Mg", 0.134, 0.4257, 0.8218], ["Al", 0.5547, 0.7387, 0.8939], ["O", 0.6328, 0.9422, 0.7189], ["Mg", 0.214, 0.2084, 0.6598], ["O", 0.5504, 0.546, 0.6882], ["Al", 0.7042, 0.0617, 0.9093], ["O", 0.3808, 0.9891, 0.5177], ["O", 0.2204, 0.0575, 0.9649], ["Al", 0.497, 0.1949, 0.7905], ["Al", 0.9784, 0.2859, 0.7591], ["Al", 0.3802, 0.4335, 0.7852], ["O", 0.3229, 0.5746, 0.5822], ["O", 0.143, 0.3415, 0.8703], ["O", 0.1235, 0.4675, 0.6588], ["O", 0.5029, 0.4719, 0.8064], ["O", 0.3649, 0.1808, 0.9275], ["Al", 0.4209, 0.7539, 0.7939], ["O", 0.3843, 0.9399, 0.883], ["Al", 0.8869, 0.3195, 0.5307], ["O", 0.219, 0.1482, 0.8108], ["O", 0.9859, 0.1687, 0.8479], ["Al", 0.8418, 0.9114, 0.5489], ["O", 0.5802, 0.8535, 0.8551], ["O", 0.3918, 0.9246, 0.9806], ["Al", 0.364, 0.3129, 0.6122], ["Al", 0.9952, 0.4203, 0.6727], ["O", 0.9799, 0.4051, 0.7264], ["O", 0.3778, 0.1943, 0.6467], ["O", 0.5171, 0.1234, 0.7442], ["O", 0.0092, 0.2519, 0.5453], ["O", 0.8481, 0.3418, 0.9786], ["Al", 0.3881, 0.88, 0.5574], ["O", 0.7888, 0.216, 0.5165], ["Mg", 0.679, 0.4238, 0.6883], ["Al", 0.002, 0.0142, 0.7261], ["O", 0.2141, 0.3023, 0.7075], ["O", 0.7221, 0.4382, 0.7453], ["O", 0.0552, 0.5105, 0.9281], ["Al", 0.1797, 0.9876, 0.6153], ["O", 0.8875, 0.5068, 0.6524], ["O", 0.221, 0.3019, 0.6038], ["O", 0.9867, 0.1592, 0.7293], ["O", 0.8325, 0.8298, 0.6885], ["Al", 0.2445, 0.9618, 0.7086], ["Mg", 0.036, 0.5563, 0.7456], ["O", 0.7865, 0.1686, 0.885], ["O", 0.5399, 0.3383, 0.6773], ["Al", 0.8504, 0.1836, 0.8347], ["O", 0.4201, 0.3701, 0.9746], ["O", 0.7146, 0.0066, 0.5538], ["Al", 0.5776, 0.9892, 0.6619], ["O", 0.1649, 0.6139, 0.4887], ["O", 0.9942, 0.9909, 0.6723], ["O", 0.9791, 0.2932, 0.6488], ["Mg", 0.852, 0.6507, 0.5239], ["Al", 0.243, 0.706, 0.7311], ["Al", 0.0344, 0.7674, 0.5904], ["Mg", 0.2752, 0.0972, 0.5441], ["O", 0.88, 0.3731, 0.4803], ["O", 0.7422, 0.6854, 0.6488], ["O", 0.3989, 0.1952, 0.5705], ["O", 0.7632, 0.8636, 0.8089], ["O", 0.9674, 0.5453, 0.5161], ["Al", 0.862, 0.9426, 0.6566], ["O", 0.5473, 0.7452, 0.6731], ["O", 0.5523, 0.6346, 0.5938], ["O", 0.2488, 0.9271, 0.815], ["Al", 0.6072, 0.6227, 0.6444], ["O", 0.4264, 0.3496, 0.4997], ["Mg", 0.9684, 0.1247, 0.9064], ["O", 0.9686, 0.7446, 0.9408], ["Al", 0.9926, 0.1137, 0.5659], ["O", 0.7441, 0.0897, 0.96], ["O", 0.1261, 0.9605, 0.7424], ["O", 0.3406, 0.4296, 0.6518], ["O", 0.1683, 0.8595, 0.8894], ["O", 0.4673, 0.3919, 0.5848], ["O", 0.9273, 0.7758, 0.5522], ["Al", 0.1019, 0.5668, 0.5325], ["O", 0.9004, 0.9416, 0.7529], ["O", 0.5279, 0.8348, 0.55], ["Mg", 0.4802, 0.1987, 0.6939], ["Al", 0.0308, 0.8419, 0.872], ["Al", 0.8233, 0.746, 0.5999], ["O", 0.7548, 0.9292, 0.9022], ["O", 0.4448, 0.9631, 0.6826], ["O", 0.0528, 0.5511, 0.8053], ["Al", 0.9517, 0.6288, 0.8319], ["Mg", 0.8564, 0.7785, 0.7474], ["O", 0.5658, 0.0578, 0.8974], ["O", 0.7506, 0.2904, 0.6487], ["O", 0.3305, 0.0261, 0.7463], ["Al", 0.2687, 0.7082, 0.5768], ["O", 0.8862, 0.8094, 0.8718], ["O", 0.5941, 0.1302, 0.6614], ["Al", 0.1548, 0.417, 0.9166], ["Mg", 0.5851, 0.3728, 0.846], ["O", 0.6721, 0.8998, 0.6398], ["O", 0.3136, 0.9997, 0.5918], ["Al", 0.9985, 0.6266, 0.9108], ["Al", 0.7405, 0.8282, 0.8622], ["O", 0.8323, 0.8824, 0.491], ["Al", 0.5678, 0.5806, 0.8306], ["O", 0.9123, 0.6354, 0.7205]]}, "structure_after_r2scan": {"lattice_angstrom": [[12.272, 0.0, 0.0], [0.0, 12.272, 0.0], [0.0, 0.0, 32.381]], "sites_fractional": [["Ga", 0.9463, 0.9591, 0.4778], ["Ga", 0.2869, 0.282, 0.4749], ["Ga", 0.9641, 0.4818, 0.4644], ["Ga", 0.2463, 0.7218, 0.4802], ["Ga", 0.4785, 0.0234, 0.4789], ["Ga", 0.7767, 0.2578, 0.462], ["Ga", 0.4837, 0.4794, 0.4792], ["Ga", 0.7366, 0.7691, 0.4661], ["Sb", 0.1324, 0.3849, 0.4294], ["Sb", 0.3667, 0.1331, 0.4243], ["Sb", 0.1203, 0.8669, 0.437], ["Sb", 0.381, 0.6216, 0.4287], ["Sb", 0.624, 0.3769, 0.4286], ["Sb", 0.8845, 0.1113, 0.4228], ["Sb", 0.6021, 0.8925, 0.428], ["Sb", 0.8644, 0.6334, 0.4211], ["Ga", 0.0111, 0.253, 0.38], ["Ga", 0.2397, 0.9945, 0.3816], ["Ga", 0.0058, 0.7537, 0.3797], ["Ga", 0.253, 0.5056, 0.379], ["Ga", 0.5016, 0.2514, 0.3788], ["Ga", 0.744, 0.9972, 0.3784], ["Ga", 0.4992, 0.7494, 0.3794], ["Ga", 0.7453, 0.4985, 0.3775], ["Sb", 0.125, 0.125, 0.3316], ["Sb", 0.375, 0.375, 0.3316], ["Sb", 0.125, 0.625, 0.3316], ["Sb", 0.375, 0.875, 0.3316], ["Sb", 0.625, 0.125, 0.3316], ["Sb", 0.875, 0.375, 0.3316], ["Sb", 0.625, 0.625, 0.3316], ["Sb", 0.875, 0.875, 0.3316], ["Ga", 0.0, 0.0, 0.2842], ["Ga", 0.25, 0.25, 0.2842], ["Ga", 0.0, 0.5, 0.2842], ["Ga", 0.25, 0.75, 0.2842], ["Ga", 0.5, 0.0, 0.2842], ["Ga", 0.75, 0.25, 0.2842], ["Ga", 0.5, 0.5, 0.2842], ["Ga", 0.75, 0.75, 0.2842], ["Sb", 0.125, 0.375, 0.2369], ["Sb", 0.375, 0.125, 0.2369], ["Sb", 0.125, 0.875, 0.2369], ["Sb", 0.375, 0.625, 0.2369], ["Sb", 0.625, 0.375, 0.2369], ["Sb", 0.875, 0.125, 0.2369], ["Sb", 0.625, 0.875, 0.2369], ["Sb", 0.875, 0.625, 0.2369], ["Ga", 0.0, 0.25, 0.1895], ["Ga", 0.25, 0.0, 0.1895], ["Ga", 0.0, 0.75, 0.1895], ["Ga", 0.25, 0.5, 0.1895], ["Ga", 0.5, 0.25, 0.1895], ["Ga", 0.75, 0.0, 0.1895], ["Ga", 0.5, 0.75, 0.1895], ["Ga", 0.75, 0.5, 0.1895], ["Sb", 0.125, 0.125, 0.1421], ["Sb", 0.375, 0.375, 0.1421], ["Sb", 0.125, 0.625, 0.1421], ["Sb", 0.375, 0.875, 0.1421], ["Sb", 0.625, 0.125, 0.1421], ["Sb", 0.875, 0.375, 0.1421], ["Sb", 0.625, 0.625, 0.1421], ["Sb", 0.875, 0.875, 0.1421], ["Ga", 0.0067, 0.9945, 0.0961], ["Ga", 0.2468, 0.2535, 0.0932], ["Ga", 0.0068, 0.4988, 0.0922], ["Ga", 0.2549, 0.7371, 0.0912], ["Ga", 0.5058, 0.9974, 0.0957], ["Ga", 0.7529, 0.2476, 0.0962], ["Ga", 0.4908, 0.5128, 0.0927], ["Ga", 0.7476, 0.7484, 0.0932], ["Sb", 0.1294, 0.3771, 0.0401], ["Sb", 0.3931, 0.1371, 0.0516], ["Sb", 0.1261, 0.868, 0.0468], ["Sb", 0.37, 0.619, 0.0352], ["Sb", 0.6396, 0.3954, 0.0544], ["Sb", 0.8858, 0.125, 0.0525], ["Sb", 0.6248, 0.8752, 0.0454], ["Sb", 0.8718, 0.6194, 0.0451], ["Ga", 0.9691, 0.272, 0.9994], ["Ga", 0.2804, 0.9896, 0.013], ["Ga", 0.9667, 0.7704, 0.0011], ["Ga", 0.2915, 0.4239, 0.9807], ["Ga", 0.5277, 0.2728, 0.0078], ["Ga", 0.7767, 0.9892, 0.0059], ["Ga", 0.4704, 0.7896, 0.9953], ["Ga", 0.7692, 0.4768, 0.995], ["Al", 0.7134, 0.1553, 0.6815], ["Al", 0.4682, 0.2717, 0.9311], ["O", 0.1591, 0.7272, 0.7757], ["Al", 0.4931, 0.2488, 0.538], ["Al", 0.4081, 0.0796, 0.6057], ["Al", 0.2367, 0.1677, 0.9387], ["Al", 0.5996, 0.688, 0.5477], ["Mg", 0.4361, 0.0066, 0.9361], ["O", 0.3287, 0.7183, 0.8377], ["O", 0.5537, 0.6687, 0.7977], ["O", 0.4753, 0.8621, 0.7803], ["O", 0.7101, 0.7813, 0.5709], ["O", 0.8652, 0.647, 0.7974], ["O", 0.1544, 0.115, 0.8974], ["O", 0.4533, 0.0593, 0.822], ["O", 0.8894, 0.1262, 0.6071], ["O", 0.6216, 0.2472, 0.8054], ["O", 0.364, 0.435, 0.7331], ["O", 0.8647, 0.8771, 0.9817], ["Al", 0.7285, 0.2881, 0.7707], ["O", 0.1322, 0.4278, 0.556], ["Mg", 0.3855, 0.481, 0.8811], ["O", 0.4935, 0.6058, 0.8774], ["O", 0.12, 0.0796, 0.5874], ["Al", 0.2897, 0.8383, 0.8634], ["O", 0.196, 0.2971, 0.9552], ["O", 0.8134, 0.0494, 0.808], ["O", 0.5165, 0.9893, 0.6038], ["Mg", 0.1955, 0.6237, 0.8237], ["O", 0.2779, 0.4737, 0.925], ["O", 0.0978, 0.2785, 0.7923], ["Al", 0.8822, 0.8605, 0.9272], ["Mg", 0.7792, 0.2316, 0.9514], ["O", 0.6127, 0.2313, 0.5703], ["O", 0.1262, 0.8464, 0.6042], ["O", 0.6946, 0.6976, 0.7373], ["Al", 0.317, 0.0268, 0.8029], ["O", 0.8035, 0.046, 0.6818], ["O", 0.2922, 0.7699, 0.5326], ["O", 0.3884, 0.2677, 0.7846], ["O", 0.507, 0.5606, 0.5268], ["O", 0.3793, 0.6674, 0.7517], ["Mg", 0.1993, 0.4673, 0.6105], ["O", 0.9466, 0.6986, 0.6316], ["Al", 0.4483, 0.4249, 0.69], ["Al", 0.5074, 0.9628, 0.8599], ["O", 0.1245, 0.6449, 0.577], ["O", 0.8407, 0.3613, 0.5817], ["Mg", 0.6332, 0.8074, 0.7819], ["Al", 0.4853, 0.9617, 0.7398], ["O", 0.1873, 0.5551, 0.7241], ["O", 0.671, 0.4647, 0.6319], ["O", 0.8915, 0.5616, 0.881], ["Al", 0.861, 0.26, 0.6197], ["O", 0.8034, 0.5936, 0.5791], ["O", 0.8579, 0.2676, 0.7957], ["O", 0.6935, 0.6679, 0.505], ["O", 0.2833, 0.4757, 0.8209], ["Al", 0.8769, 0.6371, 0.6715], ["O", 0.7279, 0.187, 0.733], ["Mg", 0.1507, 0.9665, 0.9249], ["Al", 0.6226, 0.8941, 0.5839], ["Mg", 0.6039, 0.3201, 0.619], ["Mg", 0.7827, 0.561, 0.7584], ["Al", 0.2306, 0.4253, 0.6993], ["Mg", 0.4018, 0.792, 0.6632], ["Al", 0.4529, 0.5244, 0.5757], ["Al", 0.1353, 0.8627, 0.7897], ["Al", 0.8003, 0.4824, 0.6095], ["O", 0.8563, 0.8853, 0.6082], ["O", 0.4738, 0.3467, 0.8864], ["O", 0.0221, 0.8826, 0.8228], ["Mg", 0.2335, 0.2244, 0.7655], ["O", 0.3529, 0.7833, 0.6064], ["Al", 0.7515, 0.5544, 0.8939], ["Al", 0.1266, 0.1882, 0.8483], ["O", 0.5221, 0.773, 0.9437], ["Mg", 0.9497, 0.1261, 0.6706], ["O", 0.557, 0.1343, 0.5075], ["O", 0.9435, 0.9979, 0.5352], ["O", 0.6969, 0.6888, 0.8873], ["Al", 0.6755, 0.126, 0.5408], ["O", 0.6825, 0.4882, 0.8524], ["Al", 0.6789, 0.7904, 0.6899], ["Al", 0.1408, 0.2871, 0.5575], ["O", 0.2672, 0.7996, 0.7001], ["O", 0.9477, 0.2027, 0.9508], ["O", 0.2134, 0.2174, 0.5187], ["O", 0.7307, 0.5092, 0.9431], ["O", 0.9959, 0.9431, 0.9119], ["Mg", 0.5347, 0.6393, 0.7327], ["O", 0.5942, 0.243, 0.9566], ["O", 0.0619, 0.6741, 0.8659], ["Mg", 0.76, 0.0248, 0.7468], ["O", 0.2114, 0.0237, 0.667], ["Al", 0.8849, 0.9257, 0.8094], ["Mg", 0.1381, 0.4054, 0.8229], ["Al", 0.5566, 0.7248, 0.8969], ["O", 0.635, 0.9133, 0.7282], ["Mg", 0.2118, 0.1897, 0.6602], ["O", 0.5503, 0.5241, 0.6909], ["Al", 0.7048, 0.05, 0.9108], ["O", 0.3813, 0.9756, 0.5184], ["O", 0.2072, 0.0519, 0.9694], ["Al", 0.4999, 0.1764, 0.7918], ["Al", 0.9807, 0.2663, 0.7615], ["Al", 0.383, 0.4143, 0.7875], ["O", 0.3187, 0.5625, 0.5866], ["O", 0.1428, 0.3223, 0.8719], ["O", 0.1205, 0.4482, 0.6618], ["O", 0.5039, 0.455, 0.81], ["O", 0.3785, 0.1581, 0.931], ["Al", 0.422, 0.7348, 0.7966], ["O", 0.3863, 0.923, 0.8848], ["Al", 0.8825, 0.3036, 0.5335], ["O", 0.2244, 0.1273, 0.8141], ["O", 0.9873, 0.1471, 0.8497], ["Al", 0.8376, 0.8972, 0.5515], ["O", 0.5838, 0.838, 0.858], ["O", 0.3881, 0.9161, 0.9834], ["Al", 0.3593, 0.3002, 0.6131], ["Al", 0.9918, 0.4031, 0.676], ["O", 0.9826, 0.3879, 0.7302], ["O", 0.3761, 0.1775, 0.6455], ["O", 0.5183, 0.104, 0.7457], ["O", 0.0039, 0.2363, 0.5489], ["O", 0.8351, 0.3437, 0.9914], ["Al", 0.3841, 0.8665, 0.5584], ["O", 0.7846, 0.2021, 0.5188], ["Mg", 0.6769, 0.4017, 0.6902], ["Al", 0.0056, 0.9954, 0.7283], ["O", 0.2148, 0.2803, 0.7094], ["O", 0.7233, 0.4171, 0.747], ["O", 0.0583, 0.4928, 0.9315], ["Al", 0.1773, 0.9706, 0.6168], ["O", 0.885, 0.4894, 0.6549], ["O", 0.2166, 0.2883, 0.6054], ["O", 0.9879, 0.1398, 0.7322], ["O", 0.8259, 0.8145, 0.6913], ["Al", 0.2478, 0.9418, 0.7103], ["Mg", 0.0367, 0.5418, 0.7482], ["O", 0.7788, 0.1586, 0.885], ["O", 0.5367, 0.3172, 0.6796], ["Al", 0.8513, 0.1638, 0.8367], ["O", 0.4214, 0.3496, 0.9761], ["O", 0.7087, 0.9915, 0.556], ["Al", 0.5628, 0.9745, 0.6571], ["O", 0.1804, 0.5954, 0.4933], ["O", 0.9942, 0.9736, 0.6747], ["O", 0.9716, 0.2761, 0.6531], ["Mg", 0.8478, 0.64, 0.5255], ["Al", 0.2451, 0.6849, 0.7337], ["Al", 0.0309, 0.7507, 0.5925], ["Mg", 0.2693, 0.0808, 0.541], ["O", 0.8766, 0.3642, 0.4846], ["O", 0.74, 0.667, 0.6511], ["O", 0.3914, 0.1847, 0.5687], ["O", 0.7675, 0.8412, 0.811], ["O", 0.9687, 0.5431, 0.5165], ["Al", 0.863, 0.9241, 0.6595], ["O", 0.5448, 0.7226, 0.6776], ["O", 0.5497, 0.6187, 0.597], ["O", 0.2503, 0.9071, 0.8172], ["Al", 0.6059, 0.6037, 0.6471], ["O", 0.4218, 0.3409, 0.5019], ["Mg", 0.9848, 0.1078, 0.9081], ["O", 0.9729, 0.729, 0.9441], ["Al", 0.9875, 0.0988, 0.5693], ["O", 0.7409, 0.0753, 0.9618], ["O", 0.1295, 0.9417, 0.7445], ["O", 0.3369, 0.4118, 0.6548], ["O", 0.1725, 0.8387, 0.8922], ["O", 0.4636, 0.3803, 0.5882], ["O", 0.9229, 0.763, 0.5555], ["Al", 0.1025, 0.5533, 0.5339], ["O", 0.9055, 0.921, 0.755], ["O", 0.5227, 0.8176, 0.552], ["Mg", 0.474, 0.1779, 0.6952], ["Al", 0.0341, 0.8227, 0.8748], ["Al", 0.8185, 0.7299, 0.6021], ["O", 0.7588, 0.9182, 0.9038], ["O", 0.4464, 0.9397, 0.6856], ["O", 0.0563, 0.5309, 0.8083], ["Al", 0.9544, 0.6073, 0.8347], ["Mg", 0.8551, 0.759, 0.7495], ["O", 0.5669, 0.0397, 0.899], ["O", 0.7449, 0.2698, 0.6514], ["O", 0.3326, 0.0079, 0.748], ["Al", 0.2644, 0.6962, 0.5794], ["O", 0.889, 0.7944, 0.8755], ["O", 0.5904, 0.1097, 0.6641], ["Al", 0.154, 0.3962, 0.9183], ["Mg", 0.5908, 0.3546, 0.8482], ["O", 0.6557, 0.8786, 0.6417], ["O", 0.3067, 0.9861, 0.5902], ["Al", 0.0003, 0.6092, 0.9142], ["Al", 0.7425, 0.8138, 0.8647], ["O", 0.8286, 0.869, 0.4941], ["Al", 0.5689, 0.5641, 0.834], ["O", 0.9143, 0.6193, 0.7219]]}, "definitions": "The barrier for holes is the channel's valence edge less the insulator's, and that for electrons is the insulator's conduction edge less the channel's. By our own rule, the glass's valence edge passes over one filled level for every 20 anions, which in oxides usually puts it 0.2 to 0.7 eV under the highest, and with nitrogen can put it further. Its conduction edge passes over up to as many empty levels that are spread over fewer than ten atoms.", "run_times": ["r²SCAN and HSE06 on the channel's crystal in our DFT code (8 atoms): 64 s on 16 vCPUs (AMD EPYC).", "melt, quench and vibrations of the glass with PET-MAD, 6 runs (127 atoms): 1,155 to 2,069 s each on 4 vCPUs (AMD EPYC, Intel Xeon).", "r²SCAN relaxation of the glass in our DFT code, 6 runs (127 atoms): 81 to 301 s each on 16 vCPUs (AMD EPYC, Intel Xeon).", "levels of the glass in our DFT code, once with HSE06 and twice with dielectric-dependent PBE0, 6 runs (127 atoms): 262 to 543 s each on 16 vCPUs (Intel Xeon).", "melt and quench of the insulator on the channel with PET-MAD, 10 runs (288 atoms): 866 to 2,105 s each on 16 vCPUs (AMD EPYC, Intel Xeon).", "r²SCAN relaxation of the stack in our DFT code, 10 runs (288 atoms): 220 to 825 s each on 16 vCPUs (AMD EPYC, Intel Xeon)."]}